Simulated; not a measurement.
{"formula": "ScZrSb2", "space_group": "R-3m", "property": "relaxed structure and formation energy", "method": {"name": "r²SCAN+rVV10", "program": "dft"}, "notes": ["A learned potential took the relaxation's first steps, and DFT finished it. No distortion of lower symmetry was looked for, except any that an order of spins or orbitals brings, so the crystal may be unstable against one.", "The values with spin–orbit coupling rest on a further run, with no atom moved. All the others leave it out.", "The hull is built from a list of measured and predicted phases of these elements, in the same method. Most of those were relaxed by a learned potential and then loosely by DFT, which in a few left the potential's cell as it was.", "In our tests the cohesive energies of 22 transition metals missed by 0.4 eV per atom on average, and a compound carries its elements' errors in proportion.", "The states at the Fermi level are averaged over about 0.1 eV.", "The formation energy is relative to hcp Sc (ferromagnetic in r²SCAN+rVV10, unlike the real metal; the moments lower that metal by about 40 meV per Sc atom), ω-Zr (lower in r²SCAN+rVV10 than its usual form) and rhombohedral Sb.", "Our list of phases has no other structure of this formula, so none was compared."], "structure": {"cell": {"a": 4.107, "c": 20.381}, "sites": [["Sc", "3a", 0, 0, 0], ["Zr", "3b", 0, 0, 0.5], ["Sb", "6c", 0, 0, 0.2507]], "relaxed_in": "r²SCAN+rVV10", "before_relaxation": {"source": "a calculated one from the Alexandria database", "space_group": "R-3m", "cell": {"a": 4.119, "c": 20.578}, "sites": [["Sc", "3a", 0, 0, 0], ["Zr", "3b", 0, 0, 0.5], ["Sb", "6c", 0, 0, 0.2509]]}}, "values": {"formation_energy_eV_per_atom": -0.931, "energy_above_hull_meV_per_atom": 52, "cohesive_energy_eV_per_atom": 4.88, "band_gap_eV": 0.0, "states_at_fermi_level_per_eV_per_atom": 0.55, "unenhanced_sommerfeld_coefficient_mJ_per_K2_per_mol_of_atoms": 1.3, "density_g_per_cm3": 6.35, "volume_Å3_per_atom": 24.81, "magnetic_order": "none", "formation_energy_with_spin_orbit_eV_per_atom": -0.932, "band_gap_with_spin_orbit_eV": 0.0, "states_at_fermi_level_with_spin_orbit_per_eV_per_atom": 0.55, "dimensions_of_bonding": 3, "is_polar": false, "nearest_neighbours_Å": {"Sc–Sb": 2.91, "Zr–Sb": 2.93}, "neighbours": {"Sc": "6 Sb at 2.91 Å [octahedron]", "Zr": "6 Sb at 2.93 Å [octahedron]", "Sb": "3 Sc at 2.91 Å and 3 Zr at 2.93 Å"}, "lowest_mixture_of_other_formulas": [{"formula": "ScSb", "space_group": "Fm-3m", "share_of_atoms": 0.5, "formation_energy_eV_per_atom": -1.13, "structure_is_from": "the Materials Project"}, {"formula": "ZrSb", "space_group": "P2_13", "share_of_atoms": 0.5, "formation_energy_eV_per_atom": -0.836, "structure_is_from": "the Materials Project"}], "energy_above_that_mixture_meV_per_atom": 52}, "notes_on_the_results": {"notes": ["No lower state came from starting with parallel or opposed spins."], "on_the_method": {"known_error": "On compounds with a large volume per atom in our tests, it missed measured formation enthalpies by 0.06 eV per atom and volumes by 1.7% on average. Its competing phases and elements may have used any of our builds. Put on one zero, their energies agreed within 0.13 meV per atom in nine of ten, but about one magnetic run in fifty ended in another state."}}, "run_times": {"relaxation_and_ground_state": ["The learned potential PET-MAD, first guess at the structure, which DFT may not use (4 atoms): 10 s on 4 vCPUs (Intel Xeon).", "r²SCAN+rVV10 single point, 6 runs: from 7 s (4 atoms, 108 k-points, spin-polarised) to 13 s (8 atoms, 196 k-points, spin-polarised, light settings) on 4 vCPUs (AMD EPYC), summing to 57 s.", "r²SCAN+rVV10 single point, 2 runs (8 atoms, 196 k-points, spin-polarised, light settings): 9 to 13 s each on 16 vCPUs.", "r²SCAN+rVV10 relaxation (4 atoms, 392 k-points, 4 steps): 12 s on 4 vCPUs (AMD EPYC).", "r²SCAN+rVV10 relaxation (4 atoms, 2,048 k-points, 5 steps): 12 s on 16 vCPUs (AMD EPYC).", "r²SCAN+rVV10 single point with band energies (4 atoms, 500 k-points, bands at 213 k-points): 10 s on 4 vCPUs (AMD EPYC).", "r²SCAN+rVV10 single point with density of states (4 atoms, 1,372 k-points): 16 s on 4 vCPUs (AMD EPYC).", "r²SCAN+rVV10+SOC single point with density of states (4 atoms, 1,372 k-points): 13 s on 16 vCPUs (AMD EPYC).", "Together these used 20 vCPU-minutes."]}}